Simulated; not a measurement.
{"formula": "PdCu3", "space_group": "P4/mmm", "property": "orbital make-up of the electronic states", "method": {"name": "r²SCAN, with Löwdin's projections of the states", "program": "our DFT code", "known_error": "In our tests on 61 crystals, our DFT code and VASP agreed within 0.05 eV on a centre and 1 point on a share nine times in ten, but another choice of orbitals often changes a share by 10 to 60% of itself, and typically moves a centre by 0.1 eV, or by 0.3 for an early metal's d and 0.7 for a metal's p."}, "notes": ["Our DFT code projects the states on free atoms' orbitals, made orthogonal by Löwdin's method, and our own script averages over energy, so counts and shares are approximate.", "A shell's centre is the mean energy of the middle 80% of its filled states, over all its element's atoms, and its marks are the means around their 10% and 90% points. Its count includes its share of the bonds, so a formally empty shell has one too.", "Energies are from the Fermi level, and states are counted down to −12 eV. A shell may have gaps between its marks, so its centre is a mean and needn't be a level. Weight in a distant band can pull a mark far out, and the centre too.", "Densities of states are of both spins, and are converged to about 5%, except beside narrow peaks and in dips. Those at the Fermi level are averaged over about 0.1 eV, so beside a steep edge they take in its tail."], "caution": "Some of these results are doubtful; see the notes after them.", "values": {"filled_shells": {"Pd 4d": {"electrons_per_atom": 9.5, "centre_eV": -3.04, "lower_mark_eV": -5.0, "upper_mark_eV": -1.0}, "Cu 3d": {"electrons_per_atom": 9.8, "centre_eV": -2.54, "lower_mark_eV": -4.2, "upper_mark_eV": -1.2}}, "states_at_the_fermi_level_per_eV_per_atom": 0.26, "mean_states_per_eV_per_atom_in_ranges_from_the_fermi_level": {"−1.5 to 0 eV": 1.37, "−0.3 to 0 eV": 0.31, "0 to 0.3 eV": 0.22, "0 to 1.5 eV": 0.25}, "shares_at_the_fermi_level_percent": {"Cu 3d": 31, "Pd 4d": 14, "the rest": 56}, "states_at_the_fermi_level_per_eV_per_atom_of_its_element": {"Pd 4d": 0.14, "Cu 3d": 0.1}}, "structure": {"cell": {"a": 3.687, "c": 25.491}, "sites": [["Pd", "1a", 0, 0, 0], ["Pd", "2g", 0, 0, 0.143], ["Pd", "2h", 0.5, 0.5, 0.2853], ["Pd", "2h", 0.5, 0.5, 0.4283], ["Cu", "1c", 0.5, 0.5, 0], ["Cu", "2e", 0, 0.5, 0.5], ["Cu", "2g", 0, 0, 0.2855], ["Cu", "2g", 0, 0, 0.4286], ["Cu", "2h", 0.5, 0.5, 0.1429], ["Cu", "4i", 0, 0.5, 0.0715], ["Cu", "4i", 0, 0.5, 0.2142], ["Cu", "4i", 0, 0.5, 0.3568]], "relaxed_in": "r²SCAN", "starting_structure": "a calculated one from the Materials Project"}, "ground_state": {"method": "r²SCAN", "program": "our DFT code", "energy_above_hull_meV_per_atom": 0, "magnetic_order": "none"}, "notes_on_the_results": {"notes": ["Within 1.5 eV of the Fermi level the density of states, per eV and atom and averaged over about 0.1 eV, is highest (3.21) at −1.40 eV. Within 1.5 eV of the Fermi level it is lowest (0.21) at +0.25 eV.", "The rest of the states lies in shells that aren't named, such as most elements' outer s, or in no orbital, as between the atoms. At the Fermi level it is so large that the named shells are a poor description. Most metals' empty p shells aren't projected on, so their neighbours' counts and shares take in part of that weight.", "The remaining notes are on the crystal's structure and ground state.", "The crystal's relaxation began in space group P4mm with 28 atoms in the primitive cell, and ended within 0.03 Å of the higher symmetry of space group P4/mmm."]}, "run_times": {"this_property": ["Our DFT code, r²SCAN single point with density of states (28 atoms, 300 k-points, 972-point k-mesh for the density of states): 80 s on 16 vCPUs (AMD EPYC)."]}}